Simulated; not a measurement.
{"formula": "CsRbHgBr4", "space_group": "P2_1/m", "property": "Bader charges", "method": {"name": "r²SCAN+rVV10, with Bader's analysis of the density", "program": "our DFT code", "known_error": "In our tests on over 100 crystals, our DFT code's and VASP's mean charges of an element differed by 0.01 e in the median, and by about 0.3 e at most, in perchlorates, where our DFT code's match a calculation with all the electrons."}, "notes": ["A Bader charge is not an oxidation state: in a salt it's usually smaller, and in an alloy it also counts how the atoms share the space.", "Our own script averages the atoms' charges, and gives any maximum of the density on a bond between two like atoms of a non-metal or metalloid to those atoms.", "The values leave out spin–orbit coupling.", "The remaining notes are on the crystal's structure and ground state.", "The gap of a halide in r²SCAN+rVV10 is typically 25 to 35% too narrow, by our tests."], "structure": {"cell": {"a": 7.048, "b": 7.673, "c": 10.414, "beta": 111.94}, "sites": [["Cs", "2e", 0.2076, 0.25, 0.4144], ["Rb", "2e", 0.3057, 0.25, 0.9628], ["Hg", "2e", 0.6949, 0.25, 0.7863], ["Br", "2e", 0.9167, 0.25, 0.6369], ["Br", "2e", 0.8821, 0.25, 0.059], ["Br", "4f", 0.4447, 0.519, 0.7305]], "relaxed_in": "r²SCAN+rVV10", "starting_structure": "a calculated one from the Alexandria database"}, "values": {"mean_charges_e": {"Cs": 0.86, "Rb": 0.86, "Hg": 0.63, "Br": -0.59}, "mean_basin_volumes_Å3": {"Cs": 40.3, "Rb": 29.1, "Hg": 25.1, "Br": 41.7}}, "ground_state": {"method": "r²SCAN+rVV10", "program": "our DFT code", "energy_above_hull_meV_per_atom": 7, "magnetic_order": "none"}, "run_times": {"this_property": ["Our DFT code, r²SCAN+rVV10 single point with Bader charges (14 atoms, 72 k-points): 12 s on 16 vCPUs (Intel Xeon)."]}}